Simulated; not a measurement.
{"kind": "the pinning of a ferroelectric domain wall by a point defect", "material": "ZrO₂", "phase": "the polar orthorhombic phase (Pca2₁), with its long axis a, its polar and spacer layers of oxygen stacked along b, and its polar axis c. Its non-polar parent is taken as the cubic fluorite", "condition": "on its own relaxed lattice", "wall": "180° wall on (010), with the tetragonal pattern reversed and the polar layers in register, which is locally Pbca", "domains": "B is A under the operation (a,b,−c) about a cation's site of the cubic fluorite. The tetragonal pattern is the oxygen columns' alternating shift along a.", "route": "As the wall moves, the threefold oxygens pass through the cations' plane, into the next tetrahedron along c. A layer that is half switched shears towards the monoclinic phase, and isn't counted as a form of this wall.", "defect": "Y in place of Zr, with a charge of −1", "site": "at (0, 0, 0) of the non-polar parent's cell", "method": "Plane-wave PAW DFT at 0 K, with no applied field and no zero-point energy, in our DFT code, whose builds are named with the runs below. The main method is r²SCAN+rVV10, on whose forces the structures were relaxed. The periodic cell has 168 sites and two walls, and is 35 Å long. Its vectors are held at the clean cell's, midway through a step. The defect repeats every 7.3 Å along the wall, one to 54 Å², and every energy is for that area. A uniform background balances its charge, with no correction. Its images make a charged sheet, whose field can attract a wall that is more polarisable than a domain. One wall was put at 4 places, 5.1 Å apart. At each, the defect began on its own site, wherever the switching had carried that, and its diffusion wasn't searched. Deep in a domain the defect lies 11.4 Å or more from either wall. Each time DFT relaxed it, the learned potential PET-MAD then relaxed 11 shaken copies, and DFT tried the lowest other forms that it found, and those from the wall's other places, if any. PET-MAD also relaxed up to 10 starts each time with one nearby oxygen moved by about 1 Å. DFT tried up to three low forms from those, and any like forms from the other places, short of a hop, which lowered none of the structures. A wall's stated distance leaves out any slide or lean of under a fifth of a step. At its lowest place, the host's moves and any empty site count from a clean cell whose wall lies only about there, which can shift them by 0.1 Å or more. A climbing elastic band joins each place to the next. It began on the clean wall's path, and on another too where PET-MAD found a lower one from other orders of the moving rows. The values in r²SCAN, PBEsol, LDA and HSE06 are single points on the main method's structures, stretched to each one's own lattice, which tend to agree better than separate relaxations would. Our DFT code's energies are on a shifted 2×2×1 k-mesh, at a cutoff of 540 eV (510 in HSE06). Its search for lower electronic states was on for each of those points, which were closed shells, without spin.", "numerical_checks": "For 55 cases in AlN, GaN and ZnO, a cell of 1.5 or 2 times the area, with longer columns, changed 54 bindings by 0.012 eV on average (7% of their mean size, and 0.15 eV at most, though some under 0.04 eV rose by half or more), and one by 0.22 eV, or 46% (GaN's N vacancy with a charge of +3, which took another form in the wider cell). But the barrier through the defect, less the clean wall's, fell in 46 of the 47 that have one, on average by about 100% of its mean size, and in nine enough to change its sign. For three defects in PbTiO₃, at 2.25 times the area, those two changes were 27% and 87%. For six at HfO₂'s Pbca wall, at twice the area, they were 7% and 104%, and for a charged vacancy the second changed sign. At another of HfO₂'s (010) walls three bindings fell by 8 to 38%, most for a charged vacancy that had held the wall partway through a step. So barriers, and such bindings, hold only for the cell that is named. Other walls of fluorites, and the niobates, hadn't been compared so. In 16 cases VASP's bindings on the same structures differed by 4% on average. Three times as many shaken copies changed none of 15 defects in AlN, HfO₂ and PbTiO₃ by over 1 meV, but shakes can miss a lower form altogether. Only fluorites can have had such starts, and the method says if they did. ", "series": ["The 180° wall on (010), with the tetragonal pattern reversed and the polar layers in register, which is locally Pbca, moving so that the threefold oxygens pass through the cations' plane, into the next tetrahedron along c, in ZrO₂, on its own relaxed lattice, with a defect at (0, 0, 0) of the non-polar parent's cell, in a supercell of 168 sites, changing the defect", "The 180° wall on (010), with the tetragonal pattern reversed and the polar layers in register, which is locally Pbca, moving so that the threefold oxygens pass through the cations' plane, into the next tetrahedron along c, with Y in place of a cation, with a charge of −1, at (0, 0, 0) of the non-polar parent's cell, in a supercell of 168 sites, changing the crystal"], "lab_check": "No measured wall energy, barrier or binding energy was found for HfO₂ or ZrO₂, so these values are unchecked. Of the first twelve 180° walls calculated in Hf₀.₅Zr₀.₅O₂, the main method's lowest is the one that is locally Pbca, which is the one that has been imaged (PMC8814215). That is a weak test, since earlier calculations agree. A preprint's line scans find more La at two of HfO₂'s walls than in the domains (arXiv:2603.15041), and our mark, set beforehand, was that La paired with a vacancy binds by over 0.05 eV at more than half of the walls. It does so at four of the six that were calculated, one of them by only 0.07 eV, and the other two give no binding, since the vacancy hops. That too is weak, as it tests only a sign, and our rule for telling a hop was settled after those runs.", "frame": "The wall lies in the xy plane, with the domain A above it and B below, and a step moves it upwards, so that B grows. From the non-polar parent, A's cations are shifted against its anions towards +x, and B's towards −x, and at a 90° wall both towards +z as well. A row is a line of atoms along x.", "meanings": "The binding energy is how far the lowest of the wall's places lies below the defect deep in the domain that it prefers. It's about zero or negative for a defect that repels the wall. The highest climb is the largest rise from any place to a later one as the wall passes, where steps beyond those calculated are taken to have the clean barrier.", "binding_energy_eV": {"r²SCAN+rVV10": 0.042, "r²SCAN": 0.044, "PBEsol": 0.04, "LDA": 0.036, "HSE06": 0.046}, "energy_deep_in_B_less_that_deep_in_A_eV": {"r²SCAN+rVV10": 0.0, "r²SCAN": 0.0, "PBEsol": 0.0, "LDA": 0.0, "HSE06": 0.0}, "clean_wall's_barrier_eV": {"r²SCAN+rVV10": 0.656, "r²SCAN": 0.688, "PBEsol": 0.65, "LDA": 0.69, "HSE06": 0.768}, "barrier_of_the_step_through_the_defect_upwards_and_downwards_eV": {"r²SCAN+rVV10": [0.752, 0.719], "r²SCAN": [0.797, 0.773], "PBEsol": [0.748, 0.718], "LDA": [0.771, 0.735], "HSE06": [0.884, 0.867]}, "highest_climb_to_pass_the_defect_upwards_and_downwards_eV": {"r²SCAN+rVV10": [0.752, 0.719], "r²SCAN": [0.797, 0.773], "PBEsol": [0.748, 0.718], "LDA": [0.771, 0.735], "HSE06": [0.884, 0.867]}, "agreement": "The methods agree on the sign of the defect's binding energy to the wall, and span 22% of the largest value. The methods agree on the sign of the barrier of the step through the defect, as the mean of its two directions, less the clean wall's, and span 42% of the largest value. The methods agree on the sign of the highest climb to pass the defect, in the harder direction, less the clean wall's barrier, and span 30% of the largest value.", "as_the_wall_passes": {"states": ["defect deep in A", "wall 8.8 Å below the defect", "top of band 1", "wall 3.8 Å below the defect", "top of band 2", "wall 1.2 Å above the defect", "top of band 3", "wall 6.3 Å above the defect", "defect deep in B"], "energies_eV": {"r²SCAN+rVV10": [0.0, -0.005, 0.604, -0.042, 0.71, -0.01, 0.693, -0.001, 0.0], "r²SCAN": [0.0, -0.005, 0.635, -0.044, 0.753, -0.02, 0.718, -0.001, 0.0], "PBEsol": [0.0, -0.004, 0.604, -0.04, 0.708, -0.009, 0.688, -0.001, 0.0], "LDA": [0.0, -0.003, 0.646, -0.036, 0.735, 0.0, 0.735, 0.0, 0.0], "HSE06": [0.0, -0.005, 0.716, -0.046, 0.837, -0.03, 0.795, -0.002, 0.0]}}, "in_r²SCAN+rVV10": {"clean_wall_energy_mJ_per_m2": -23, "single_domain": {"lattice_Å": {"a": 5.271, "b": 5.06, "c": 5.083}, "change_of_polarisation_as_the_wall_passes_by_Berry_phases_µC_per_cm2": 132.8}, "deep_in_A": {"Y in place of Zr": {"distances_to_the_nearest_counter_ions_Å": [2.16, 2.22, 2.27, 2.29, 2.3, 2.33, 2.34, 3.19], "Bader_charge": 2.25}, "furthest_move_of_a_host_atom": "O, by 0.17 Å"}, "deep_in_B": {"Y in place of Zr": {"distances_to_the_nearest_counter_ions_Å": [2.16, 2.22, 2.27, 2.29, 2.3, 2.33, 2.34, 3.19], "Bader_charge": 2.25}, "furthest_move_of_a_host_atom": "O, by 0.16 Å"}, "at_the_lowest_of_the_wall's_places": {"Y in place of Zr": {"distances_to_the_nearest_counter_ions_Å": [2.17, 2.23, 2.26, 2.3, 2.31, 2.33, 2.34, 3.25], "Bader_charge": 2.25}, "furthest_move_of_a_host_atom": "O, by 0.17 Å"}}, "from_the_last_filled_level_to_the_first_empty_one_on_the_k-mesh_deep_in_A_deep_in_B_and_at_the_lowest_place_eV": {"about": "The charged sheet bends the bands across this cell, which can narrow these by 1 eV or more, and in a squat cell its images can widen them. So they're neither the crystal's gap nor a lone defect's level.", "r²SCAN+rVV10": [4.16, 4.16, 4.21], "HSE06": [5.23, 5.24, 5.29], "with_the_walls_and_no_defect": {"r²SCAN+rVV10": 4.53, "HSE06": 5.66}}, "structure_in_r²SCAN+rVV10": {"about": "The atoms within 3.9 Å of the defect at the lowest of the wall's places, in Å from it.", "atoms": ["Y 0.000 0.000 0.000", "O 0.724 -0.820 -1.874", "O -1.309 -1.448 1.070", "O 0.726 1.906 -0.980", "O 1.321 1.168 1.483", "O -2.022 0.562 -0.956", "O 1.311 -1.588 1.079", "O -1.305 1.286 1.448", "O -1.836 -2.066 -1.706", "O 3.191 0.533 -0.944", "Zr -2.542 2.327 0.038", "Zr 2.557 2.326 0.042", "Zr -2.533 -0.309 2.368", "Zr 2.551 -0.306 2.368", "Zr 0.002 -2.626 2.378", "Zr 0.016 2.658 2.360", "O 0.692 -0.830 3.390", "O 0.610 -3.397 -0.916", "Zr -2.523 -0.315 -2.682", "Zr 0.040 -2.584 -2.697", "Zr 2.581 -0.332 -2.688", "Zr 0.038 2.672 -2.680", "Zr -2.526 -2.946 0.042", "Zr 2.540 -2.945 0.038"]}, "run_times": ["r²SCAN+rVV10 relaxation of the unit cell in our DFT code, with starts or steps proposed by the learned potential PET-MAD, and its Berry phases (12 atoms): 42 s on 8 vCPUs (AMD EPYC).", "r²SCAN+rVV10 relaxations and elastic bands of a clean wall in our DFT code, with starts or steps proposed by the learned potential PET-MAD and a rough term for long-range fields (84 atoms): 971 s on 16 vCPUs (AMD EPYC).", "r²SCAN+rVV10 single points in our DFT code, with a search for lower electronic states, 3 runs (84 to 168 atoms): 196 to 799 s each on 16 vCPUs (AMD EPYC, AMD EPYC 9R45).", "r²SCAN+rVV10 relaxations and elastic bands of the clean wall in the defect's cell, in our DFT code, with starts or steps proposed by the learned potential PET-MAD (168 atoms): 1,750 s on 16 vCPUs (AMD EPYC).", "r²SCAN+rVV10 relaxations of the defect with the wall at one place, in our DFT code, with starts or steps proposed by the learned potential PET-MAD, 6 runs (168 atoms): 120 to 3,818 s each on 16 vCPUs (AMD EPYC, Intel Xeon).", "r²SCAN+rVV10 relaxations in our DFT code, where the defect's forms at the wall's places differed, from each other's: 6 s on 16 vCPUs (AMD EPYC).", "a search by the learned potential PET-MAD for forms of the defect with one anion moved far, and r²SCAN+rVV10 relaxations in our DFT code of any low ones, 6 runs: 59 to 110 s each on 16 vCPUs (AMD EPYC, AMD EPYC 9R45, Intel Xeon, Intel Xeon 6975P-C).", "r²SCAN+rVV10 elastic bands of one step of the wall, in our DFT code, with starts or steps proposed by the learned potential PET-MAD, 3 runs (168 atoms): 963 to 4,134 s each on 16 vCPUs (AMD EPYC, Intel Xeon).", "r²SCAN relaxation of the unit cell in our DFT code, with starts or steps proposed by the learned potential PET-MAD, and its Berry phases (12 atoms): 49 s on 8 vCPUs (AMD EPYC).", "r²SCAN single points in our DFT code, with a search for lower electronic states, 2 runs (168 atoms): 416 to 1,590 s each on 16 vCPUs (AMD EPYC, Intel Xeon).", "PBEsol relaxation of the unit cell in our DFT code, with starts or steps proposed by the learned potential PET-MAD, and its Berry phases (12 atoms): 51 s on 8 vCPUs (AMD EPYC).", "PBEsol single points in our DFT code, with a search for lower electronic states, 2 runs (168 atoms): 216 to 444 s each on 16 vCPUs (AMD EPYC 9755, Intel Xeon).", "LDA relaxation of the unit cell in our DFT code, with starts or steps proposed by the learned potential PET-MAD, and its Berry phases (12 atoms): 42 s on 8 vCPUs (AMD EPYC).", "LDA single points in our DFT code, with a search for lower electronic states, 2 runs (168 atoms): 222 to 590 s each on 16 vCPUs (AMD EPYC, Intel Xeon).", "HSE06 relaxation of the unit cell in our DFT code, with starts or steps proposed by the learned potential PET-MAD (12 atoms): 51 s on 8 vCPUs (AMD EPYC).", "HSE06 single points in our DFT code, with a search for lower electronic states, 2 runs (168 atoms): 2,705 to 9,943 s each on 16 vCPUs (AMD EPYC, Intel Xeon)."]}